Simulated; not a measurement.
{"material": "amorphous Si₀.₈Al₀.₂O₀.₇₆N₀.₇₆ on Si₃Ge", "family": "amorphous insulators on silicon, germanium and other cubic channels", "design": {"channel": "Si3Ge", "host": "Si", "guest": "Al", "share": 0.2, "nitrogen": 0.5}, "what": "one periodic stack of amorphous Si₀.₈Al₀.₂O₀.₇₆N₀.₇₆ and Si₃Ge(001), with two interfaces", "formula": "Al12Ge24N52O52Si112", "method": "A stack is periodic, with two abrupt interfaces on Si₃Ge(001), and has no native oxide, interlayer, hydrogen or fixed charge. The insulator has just enough extra anions to take the electrons of the faces' cut bonds. The channel is an unstrained, ordered cell of eight atoms, and not a random alloy. The insulator was melted and quenched between the faces by the learned potential PET-MAD, with every mass set to 25 u, under restraints that keep the channel whole, its back bonds free of anions, the anions apart and the film unpolarised. Then r²SCAN relaxed it for up to about eight steps at one k-point, with the channel's inner planes held, and lined up the two sides by the potentials at their atoms. The insulator's edges are medians over 5 cells of the glass alone, which PET-MAD quenched and r²SCAN relaxed. They are from PBE0 with 1/ε∞ of exact exchange, in one snapshot of PET-MAD's zero-point and 300 K vibrations. The channel's edges are HSE06's at r²SCAN's lattice, with the valence edge raised as spin–orbit coupling raises r²SCAN's. The code is our DFT code, but for the channel's lattice and spin–orbit shift and the glass's ε∞, which are VASP's.", "check_against_measurements": {"summary": "This method failed its check, against internal photoemission from one group on 12 channels and photoemission from seven groups on silicon. Between channels, a change in the insulator's conduction edge over the channel's valence edge was 0.68 eV off (root mean square), where 0.5 was allowed and predicting no change gives 0.70. A change of insulator was 0.69 eV off for electrons, against 0.64, and 0.87 for holes, against 0.92. Without silica, both were about twice as far off as predicting no change. Against internal photoemission, the conduction edges of insulators other than silica lay 0.5 eV too low on silicon, on average, and 0.5 eV too high on germanium. Barriers for holes were 0.7 eV too high on average, and Al₂O₃'s and HfO₂'s on silicon 0.9 to 2.3 eV too high. Nine of the alloy channels weren't compared, SiGe among them. The channel's gap, which the barrier for electrons subtracts, is unchecked, as are the density, the permittivity and the bonds.", "properties": {}}, "caveats": ["The potential feels no long-range field, and it sets where the ions near the interface end up, and so the interface's dipole. Melting eight pairs again in r²SCAN moved their mean barriers by up to 0.7 eV, and the standard errors leave that out.", "A stack has a gap if r²SCAN gives it over 0.3 eV at its one k-point. The others are averaged in, and the mean is unsound if they are the majority.", "By our own rule, a cell is partly crystallised if its cations' strongest Bragg peak is over half a perfect crystal's. Glassy ones have 0.15 to 0.4 of it, and some lie between.", "The hybrid's gaps of these glasses can miss those of real films by about 2 eV either way. Silica's is 9.9 eV against a measured 8.9 (Afanas'ev and Stesmans, 2000)."], "against_photoemission": "This very pair wasn't compared. In the check's Si₀.₅₇Hf₀.₄₃O₁.₂₆N₀.₄₉ on Si, the insulator's conduction edge over the channel's valence edge is 0.38 eV above one group's measured value, and the barrier for holes is 0.60 eV above one group's measured value. Nitrogen moves the valence edge, and this design may miss by another amount.", "this_stack": {"electron_barrier_ev": null, "hole_barrier_ev": null, "r2scan_gap_at_one_k_point_ev": 0.039}, "mean_of_all_stacks": {"electron_barrier_ev": null, "hole_barrier_ev": null, "percent_with_a_gap": 0.0}, "partly_crystallised": false, "strongest_bragg_peak_of_the_cations": 0.246, "mean_atom_of_the_channel_faces": {"bonds_to_insulator_anions": 1.938, "bonds_to_insulator_cations": 0.125, "bonds_along_the_face": 0.0, "share_with_under_four_bonds": 0.062}, "largest_force_left_ev_angstrom": 0.057, "quench_ps": 13.8, "structure_from_learned_potential": {"lattice_angstrom": [[10.99, 0.0, 0.0], [0.0, 10.99, 0.0], [0.0, 0.0, 32.55]], "sites_fractional": [["Si", 0.9899, 0.974, 0.422], ["Si", 0.279, 0.266, 0.4283], ["Si", 0.96, 0.4776, 0.44], ["Si", 0.2812, 0.7656, 0.4232], ["Si", 0.4819, 0.9799, 0.4297], ["Si", 0.7815, 0.2533, 0.4143], ["Si", 0.4841, 0.4658, 0.4185], ["Si", 0.7816, 0.7628, 0.4233], ["Ge", 0.123, 0.3727, 0.3887], ["Si", 0.3803, 0.1223, 0.384], ["Ge", 0.1287, 0.8624, 0.3817], ["Si", 0.3823, 0.6212, 0.3808], ["Ge", 0.6255, 0.3586, 0.3781], ["Si", 0.8908, 0.1139, 0.3761], ["Ge", 0.6264, 0.8723, 0.3852], ["Si", 0.8869, 0.6187, 0.3842], ["Si", 0.0082, 0.2522, 0.3383], ["Ge", 0.2512, 0.0012, 0.3396], ["Si", 0.0005, 0.7439, 0.3386], ["Ge", 0.2454, 0.4989, 0.3403], ["Si", 0.4951, 0.2417, 0.3371], ["Ge", 0.7479, 0.9972, 0.338], ["Si", 0.5035, 0.7497, 0.339], ["Ge", 0.7516, 0.501, 0.3394], ["Si", 0.1236, 0.1264, 0.2954], ["Si", 0.3764, 0.3736, 0.2954], ["Si", 0.1236, 0.6264, 0.2954], ["Si", 0.3764, 0.8736, 0.2954], ["Si", 0.6236, 0.1264, 0.2954], ["Si", 0.8764, 0.3736, 0.2954], ["Si", 0.6236, 0.6264, 0.2954], ["Si", 0.8764, 0.8736, 0.2954], ["Si", 0.9986, 0.0014, 0.2542], ["Si", 0.2514, 0.2486, 0.2542], ["Si", 0.9986, 0.5014, 0.2542], ["Si", 0.2514, 0.7486, 0.2542], ["Si", 0.4986, 0.0014, 0.2542], ["Si", 0.7514, 0.2486, 0.2542], ["Si", 0.4986, 0.5014, 0.2542], ["Si", 0.7514, 0.7486, 0.2542], ["Ge", 0.1236, 0.3736, 0.212], ["Si", 0.3764, 0.1264, 0.212], ["Ge", 0.1236, 0.8736, 0.212], ["Si", 0.3764, 0.6264, 0.212], ["Ge", 0.6236, 0.3736, 0.212], ["Si", 0.8764, 0.1264, 0.212], ["Ge", 0.6236, 0.8736, 0.212], ["Si", 0.8764, 0.6264, 0.212], ["Si", 0.9986, 0.2486, 0.1688], ["Ge", 0.2514, 0.0014, 0.1688], ["Si", 0.9986, 0.7486, 0.1688], ["Ge", 0.2514, 0.5014, 0.1688], ["Si", 0.4986, 0.2486, 0.1688], ["Ge", 0.7514, 0.0014, 0.1688], ["Si", 0.4986, 0.7486, 0.1688], ["Ge", 0.7514, 0.5014, 0.1688], ["Si", 0.1236, 0.1264, 0.1266], ["Si", 0.3764, 0.3736, 0.1266], ["Si", 0.1236, 0.6264, 0.1266], ["Si", 0.3764, 0.8736, 0.1266], ["Si", 0.6236, 0.1264, 0.1266], ["Si", 0.8764, 0.3736, 0.1266], ["Si", 0.6236, 0.6264, 0.1266], ["Si", 0.8764, 0.8736, 0.1266], ["Si", 0.9974, 0.0033, 0.0859], ["Si", 0.2523, 0.2538, 0.0837], ["Si", 0.0023, 0.5026, 0.0868], ["Si", 0.2443, 0.7567, 0.0865], ["Si", 0.4946, 0.0049, 0.085], ["Si", 0.7438, 0.2585, 0.0863], ["Si", 0.4975, 0.507, 0.0824], ["Si", 0.7448, 0.7522, 0.0843], ["Ge", 0.1369, 0.3929, 0.0422], ["Si", 0.3841, 0.1387, 0.0411], ["Ge", 0.124, 0.8838, 0.0427], ["Si", 0.3761, 0.6503, 0.0442], ["Ge", 0.6322, 0.3872, 0.0391], ["Si", 0.8716, 0.1335, 0.0481], ["Ge", 0.6126, 0.8767, 0.0416], ["Si", 0.8826, 0.6313, 0.0472], ["Si", 0.9829, 0.2785, 0.0103], ["Ge", 0.2626, 0.0046, 0.9985], ["Si", 0.0139, 0.7367, 0.0033], ["Ge", 0.2488, 0.5509, 0.9947], ["Si", 0.5385, 0.2319, 0.9986], ["Ge", 0.7415, 0.0135, 0.0042], ["Si", 0.4594, 0.792, 0.9952], ["Ge", 0.7905, 0.5025, 0.9962], ["N", 0.718, 0.2991, 0.7358], ["Si", 0.6417, 0.5134, 0.5784], ["N", 0.8988, 0.747, 0.5232], ["N", 0.7169, 0.1427, 0.6238], ["Al", 0.8638, 0.4593, 0.6147], ["Si", 0.0311, 0.7182, 0.7873], ["O", 0.4348, 0.7285, 0.8921], ["N", 0.9964, 0.5517, 0.6232], ["Al", 0.7648, 0.2907, 0.8613], ["O", 0.7468, 0.1733, 0.4546], ["N", 0.9685, 0.4017, 0.5667], ["O", 0.1079, 0.6342, 0.9857], ["N", 0.5394, 0.5076, 0.9107], ["O", 0.4742, 0.2793, 0.8789], ["Si", 0.8163, 0.6181, 0.5064], ["O", 0.4934, 0.72, 0.4949], ["N", 0.6469, 0.1175, 0.7941], ["Si", 0.1313, 0.3146, 0.7124], ["N", 0.199, 0.0384, 0.9462], ["O", 0.136, 0.1492, 0.5375], ["N", 0.9346, 0.7866, 0.9626], ["O", 0.3714, 0.8776, 0.4343], ["Si", 0.0353, 0.0542, 0.6748], ["Si", 0.8257, 0.5709, 0.8295], ["Si", 0.4779, 0.8184, 0.6602], ["O", 0.5196, 0.5918, 0.8161], ["Si", 0.0753, 0.5039, 0.5825], ["O", 0.7356, 0.5479, 0.7907], ["Si", 0.0475, 0.034, 0.8117], ["O", 0.3447, 0.8024, 0.6806], ["N", 0.7308, 0.6914, 0.4675], ["Si", 0.6784, 0.0256, 0.8353], ["N", 0.9348, 0.0437, 0.9342], ["Si", 0.692, 0.312, 0.6422], ["Si", 0.8294, 0.1503, 0.4961], ["O", 0.5205, 0.6937, 0.9643], ["Si", 0.2776, 0.1933, 0.5277], ["O", 0.9042, 0.7674, 0.7678], ["O", 0.5623, 0.8988, 0.6913], ["N", 0.257, 0.1946, 0.8634], ["N", 0.6787, 0.358, 0.5914], ["O", 0.1358, 0.6689, 0.6698], ["N", 0.4924, 0.517, 0.594], ["Si", 0.84, 0.8973, 0.7764], ["Si", 0.5024, 0.5356, 0.6471], ["Si", 0.997, 0.6878, 0.6436], ["O", 0.868, 0.371, 0.4219], ["O", 0.3325, 0.8067, 0.5431], ["O", 0.3304, 0.594, 0.7651], ["O", 0.1083, 0.9312, 0.6871], ["N", 0.3047, 0.5763, 0.9426], ["N", 0.5352, 0.0279, 0.4741], ["O", 0.1871, 0.8044, 0.9165], ["Si", 0.0312, 0.7565, 0.5525], ["O", 0.0503, 0.2176, 0.901], ["O", 0.8868, 0.3684, 0.9891], ["Al", 0.1969, 0.8014, 0.7011], ["O", 0.9539, 0.9974, 0.7748], ["O", 0.1077, 0.1777, 0.6894], ["O", 0.8846, 0.0563, 0.6863], ["Si", 0.6019, 0.623, 0.4874], ["Al", 0.1866, 0.6499, 0.9086], ["N", 0.573, 0.6857, 0.6553], ["O", 0.2469, 0.7121, 0.4713], ["N", 0.7451, 0.5888, 0.6088], ["N", 0.1964, 0.9861, 0.8091], ["N", 0.8425, 0.0102, 0.5147], ["O", 0.486, 0.9723, 0.76], ["Si", 0.9059, 0.3543, 0.5225], ["Si", 0.538, 0.3546, 0.9145], ["N", 0.0734, 0.3878, 0.8413], ["N", 0.8947, 0.4897, 0.491], ["Al", 0.1728, 0.5632, 0.4928], ["O", 0.6862, 0.3375, 0.9081], ["O", 0.5324, 0.7447, 0.7558], ["N", 0.3643, 0.8919, 0.9704], ["N", 0.8308, 0.3572, 0.6578], ["Si", 0.3815, 0.2657, 0.8409], ["Si", 0.7301, 0.7233, 0.6379], ["O", 0.3819, 0.3715, 0.4359], ["N", 0.1539, 0.7686, 0.7567], ["N", 0.2325, 0.219, 0.4756], ["Si", 0.8736, 0.8794, 0.4962], ["O", 0.3616, 0.5428, 0.6659], ["Si", 0.572, 0.3362, 0.72], ["Si", 0.5037, 0.1127, 0.7725], ["Si", 0.0908, 0.1606, 0.4888], ["Si", 0.8691, 0.023, 0.8855], ["O", 0.3573, 0.3847, 0.8157], ["O", 0.5534, 0.5151, 0.4588], ["N", 0.0006, 0.3407, 0.7392], ["O", 0.1517, 0.4189, 0.677], ["N", 0.6789, 0.5684, 0.5295], ["O", 0.7241, 0.9029, 0.7459], ["N", 0.7857, 0.91, 0.8244], ["Al", 0.6111, 0.9926, 0.608], ["N", 0.4107, 0.134, 0.8133], ["N", 0.3632, 0.7914, 0.8151], ["N", 0.3465, 0.0505, 0.5342], ["Si", 0.4485, 0.6198, 0.9265], ["Al", 0.3504, 0.4351, 0.7647], ["Si", 0.7265, 0.8199, 0.8628], ["N", 0.1018, 0.8946, 0.5422], ["O", 0.8125, 0.4562, 0.863], ["Si", 0.0749, 0.5364, 0.8521], ["Si", 0.6922, 0.2111, 0.5716], ["N", 0.846, 0.2728, 0.8117], ["O", 0.3416, 0.3044, 0.5501], ["N", 0.8017, 0.8857, 0.9039], ["Si", 0.4977, 0.0523, 0.5211], ["N", 0.9757, 0.5898, 0.8139], ["N", 0.7711, 0.6713, 0.8677], ["Si", 0.2177, 0.5263, 0.6523], ["N", 0.5891, 0.094, 0.5598], ["Si", 0.1184, 0.2532, 0.8585], ["O", 0.6324, 0.1256, 0.9855], ["Si", 0.0677, 0.1199, 0.9386], ["Si", 0.831, 0.0215, 0.6391], ["Si", 0.2753, 0.9173, 0.9238], ["O", 0.4969, 0.2077, 0.7337], ["N", 0.3192, 0.5521, 0.5203], ["N", 0.025, 0.787, 0.6041], ["N", 0.5175, 0.4456, 0.7508], ["O", 0.2215, 0.9611, 0.6016], ["Si", 0.3562, 0.6964, 0.5113], ["O", 0.4831, 0.9037, 0.6188], ["Si", 0.7201, 0.2545, 0.7856], ["Al", 0.7075, 0.5146, 0.903], ["N", 0.9855, 0.0349, 0.6223], ["Al", 0.9912, 0.3234, 0.7946], ["O", 0.2097, 0.5878, 0.8593], ["O", 0.4864, 0.2997, 0.958], ["O", 0.9908, 0.0084, 0.8568], ["Al", 0.3524, 0.4608, 0.5669], ["N", 0.5701, 0.3836, 0.6687], ["O", 0.0929, 0.7859, 0.8278], ["N", 0.7419, 0.8923, 0.6254], ["Si", 0.8613, 0.9164, 0.9513], ["O", 0.0642, 0.0405, 0.4599], ["N", 0.8904, 0.8657, 0.4441], ["N", 0.2197, 0.4934, 0.6008], ["O", 0.07, 0.2017, 0.9801], ["N", 0.753, 0.1157, 0.8708], ["Al", 0.8611, 0.333, 0.7107], ["N", 0.7875, 0.5713, 0.9472], ["O", 0.6285, 0.3515, 0.8163], ["O", 0.0236, 0.6007, 0.8988], ["Si", 0.4321, 0.6773, 0.7862], ["Si", 0.2159, 0.8312, 0.8014], ["O", 0.8648, 0.7176, 0.6653], ["N", 0.9627, 0.2422, 0.4887], ["Si", 0.0739, 0.9349, 0.5966], ["Si", 0.2999, 0.0585, 0.8407], ["O", 0.25, 0.3318, 0.7409], ["Si", 0.4388, 0.8413, 0.8594], ["N", 0.5858, 0.8955, 0.8549], ["Si", 0.5793, 0.8756, 0.7393], ["O", 0.0691, 0.1825, 0.8139], ["N", 0.783, 0.2526, 0.532], ["Si", 0.257, 0.9312, 0.5532], ["Al", 0.8884, 0.6752, 0.9197], ["O", 0.0887, 0.6173, 0.5426], ["Si", 0.5979, 0.4852, 0.7928], ["N", 0.3477, 0.9565, 0.8786]]}, "structure_after_r2scan": {"lattice_angstrom": [[10.99, 0.0, 0.0], [0.0, 10.99, 0.0], [0.0, 0.0, 32.55]], "sites_fractional": [["Si", 0.9818, 0.9736, 0.4215], ["Si", 0.2712, 0.2656, 0.4276], ["Si", 0.9554, 0.4844, 0.4454], ["Si", 0.2733, 0.7654, 0.4217], ["Si", 0.4726, 0.9798, 0.429], ["Si", 0.7868, 0.2602, 0.4138], ["Si", 0.4788, 0.4651, 0.4175], ["Si", 0.7752, 0.762, 0.4239], ["Ge", 0.1278, 0.3627, 0.3811], ["Si", 0.3744, 0.1234, 0.3823], ["Ge", 0.1223, 0.8637, 0.3813], ["Si", 0.3799, 0.6226, 0.3808], ["Ge", 0.6269, 0.3631, 0.3785], ["Si", 0.8856, 0.1139, 0.376], ["Ge", 0.6215, 0.8733, 0.3849], ["Si", 0.8861, 0.6175, 0.3845], ["Si", 0.0019, 0.2466, 0.3366], ["Ge", 0.2482, 0.9995, 0.3389], ["Si", 0.9976, 0.7424, 0.3383], ["Ge", 0.248, 0.501, 0.3387], ["Si", 0.4962, 0.2434, 0.3373], ["Ge", 0.7454, 0.9962, 0.3377], ["Si", 0.5017, 0.7491, 0.3385], ["Ge", 0.7525, 0.5027, 0.339], ["Si", 0.1236, 0.1264, 0.2954], ["Si", 0.3764, 0.3736, 0.2954], ["Si", 0.1236, 0.6264, 0.2954], ["Si", 0.3764, 0.8736, 0.2954], ["Si", 0.6236, 0.1264, 0.2954], ["Si", 0.8764, 0.3736, 0.2954], ["Si", 0.6236, 0.6264, 0.2954], ["Si", 0.8764, 0.8736, 0.2954], ["Si", 0.9986, 0.0014, 0.2542], ["Si", 0.2514, 0.2486, 0.2542], ["Si", 0.9986, 0.5014, 0.2542], ["Si", 0.2514, 0.7486, 0.2542], ["Si", 0.4986, 0.0014, 0.2542], ["Si", 0.7514, 0.2486, 0.2542], ["Si", 0.4986, 0.5014, 0.2542], ["Si", 0.7514, 0.7486, 0.2542], ["Ge", 0.1236, 0.3736, 0.212], ["Si", 0.3764, 0.1264, 0.212], ["Ge", 0.1236, 0.8736, 0.212], ["Si", 0.3764, 0.6264, 0.212], ["Ge", 0.6236, 0.3736, 0.212], ["Si", 0.8764, 0.1264, 0.212], ["Ge", 0.6236, 0.8736, 0.212], ["Si", 0.8764, 0.6264, 0.212], ["Si", 0.9986, 0.2486, 0.1688], ["Ge", 0.2514, 0.0014, 0.1688], ["Si", 0.9986, 0.7486, 0.1688], ["Ge", 0.2514, 0.5014, 0.1688], ["Si", 0.4986, 0.2486, 0.1688], ["Ge", 0.7514, 0.0014, 0.1688], ["Si", 0.4986, 0.7486, 0.1688], ["Ge", 0.7514, 0.5014, 0.1688], ["Si", 0.1236, 0.1264, 0.1266], ["Si", 0.3764, 0.3736, 0.1266], ["Si", 0.1236, 0.6264, 0.1266], ["Si", 0.3764, 0.8736, 0.1266], ["Si", 0.6236, 0.1264, 0.1266], ["Si", 0.8764, 0.3736, 0.1266], ["Si", 0.6236, 0.6264, 0.1266], ["Si", 0.8764, 0.8736, 0.1266], ["Si", 0.9965, 0.003, 0.0859], ["Si", 0.2525, 0.2534, 0.0835], ["Si", 0.0027, 0.5026, 0.0863], ["Si", 0.2423, 0.7571, 0.0858], ["Si", 0.494, 0.0037, 0.0847], ["Si", 0.7439, 0.258, 0.086], ["Si", 0.4978, 0.5062, 0.0822], ["Si", 0.7437, 0.7515, 0.0842], ["Ge", 0.1353, 0.3895, 0.0418], ["Si", 0.3816, 0.1358, 0.0404], ["Ge", 0.1187, 0.8818, 0.0412], ["Si", 0.3731, 0.6467, 0.0441], ["Ge", 0.6296, 0.3847, 0.0382], ["Si", 0.8692, 0.1302, 0.0481], ["Ge", 0.6097, 0.8737, 0.0412], ["Si", 0.8795, 0.6294, 0.0468], ["Si", 0.9815, 0.2729, 0.0101], ["Ge", 0.2602, 0.0015, 0.9976], ["Si", 0.0092, 0.7324, 0.0016], ["Ge", 0.2455, 0.5486, 0.9938], ["Si", 0.5362, 0.2271, 0.998], ["Ge", 0.7406, 0.0101, 0.0036], ["Si", 0.4559, 0.7861, 0.9943], ["Ge", 0.7902, 0.4963, 0.996], ["N", 0.7089, 0.2951, 0.7342], ["Si", 0.6263, 0.5124, 0.5779], ["N", 0.8829, 0.746, 0.5226], ["N", 0.7051, 0.141, 0.6223], ["Al", 0.8491, 0.4585, 0.6136], ["Si", 0.025, 0.714, 0.786], ["O", 0.4306, 0.7233, 0.891], ["N", 0.9813, 0.552, 0.6215], ["Al", 0.7552, 0.2881, 0.8595], ["O", 0.7389, 0.1804, 0.4525], ["N", 0.9537, 0.3988, 0.566], ["O", 0.1042, 0.6295, 0.9855], ["N", 0.5351, 0.5025, 0.9098], ["O", 0.466, 0.2763, 0.8779], ["Si", 0.7964, 0.6193, 0.5069], ["O", 0.4741, 0.7159, 0.4902], ["N", 0.6402, 0.1102, 0.792], ["Si", 0.1215, 0.3111, 0.7104], ["N", 0.1946, 0.033, 0.9454], ["O", 0.123, 0.1482, 0.5359], ["N", 0.9294, 0.7802, 0.9605], ["O", 0.3626, 0.8778, 0.4333], ["Si", 0.0236, 0.0514, 0.6725], ["Si", 0.82, 0.5676, 0.8289], ["Si", 0.4662, 0.8149, 0.6588], ["O", 0.5116, 0.5866, 0.815], ["Si", 0.0605, 0.5002, 0.5819], ["O", 0.7283, 0.5444, 0.7905], ["Si", 0.0406, 0.028, 0.8102], ["O", 0.3325, 0.7999, 0.6786], ["N", 0.7156, 0.6896, 0.4662], ["Si", 0.6715, 0.0184, 0.8334], ["N", 0.9318, 0.0378, 0.9333], ["Si", 0.6793, 0.3108, 0.6413], ["Si", 0.8145, 0.1512, 0.4952], ["O", 0.5164, 0.6886, 0.9631], ["Si", 0.2644, 0.1913, 0.5264], ["O", 0.8976, 0.7615, 0.7663], ["O", 0.5525, 0.8936, 0.6898], ["N", 0.2497, 0.1889, 0.8615], ["N", 0.6651, 0.3569, 0.5904], ["O", 0.1229, 0.6661, 0.6682], ["N", 0.4774, 0.5149, 0.5931], ["Si", 0.833, 0.8911, 0.7746], ["Si", 0.4884, 0.5324, 0.6464], ["Si", 0.984, 0.6869, 0.6425], ["O", 0.889, 0.3689, 0.4206], ["O", 0.3166, 0.8044, 0.5396], ["O", 0.3219, 0.5889, 0.764], ["O", 0.0959, 0.9272, 0.684], ["N", 0.3003, 0.5719, 0.9416], ["N", 0.5252, 0.0294, 0.4732], ["O", 0.1839, 0.7979, 0.9161], ["Si", 0.0159, 0.7524, 0.5513], ["O", 0.0441, 0.2115, 0.8997], ["O", 0.8861, 0.3633, 0.9886], ["Al", 0.1855, 0.7989, 0.6996], ["O", 0.946, 0.9926, 0.7734], ["O", 0.0969, 0.1748, 0.6868], ["O", 0.8735, 0.0533, 0.6845], ["Si", 0.5865, 0.6219, 0.486], ["Al", 0.1832, 0.6442, 0.9068], ["N", 0.5599, 0.6821, 0.6535], ["O", 0.2309, 0.709, 0.4684], ["N", 0.7319, 0.5876, 0.6071], ["N", 0.1898, 0.9821, 0.8073], ["N", 0.825, 0.011, 0.513], ["O", 0.478, 0.9658, 0.7585], ["Si", 0.8873, 0.3523, 0.5228], ["Si", 0.5317, 0.3496, 0.9135], ["N", 0.0668, 0.3823, 0.8396], ["N", 0.8702, 0.4885, 0.4912], ["Al", 0.1536, 0.56, 0.4916], ["O", 0.6798, 0.3311, 0.907], ["O", 0.5242, 0.7377, 0.7539], ["N", 0.3606, 0.8871, 0.97], ["N", 0.8181, 0.356, 0.6566], ["Si", 0.3742, 0.2599, 0.8396], ["Si", 0.7169, 0.7216, 0.6365], ["O", 0.3732, 0.3712, 0.4326], ["N", 0.1466, 0.7655, 0.7551], ["N", 0.2182, 0.2235, 0.4743], ["Si", 0.867, 0.8813, 0.4965], ["O", 0.3476, 0.5395, 0.6647], ["Si", 0.5619, 0.3318, 0.719], ["Si", 0.496, 0.1058, 0.771], ["Si", 0.0767, 0.1634, 0.4878], ["Si", 0.8653, 0.0206, 0.8849], ["O", 0.3493, 0.3778, 0.8139], ["O", 0.5441, 0.5066, 0.4593], ["N", 0.9914, 0.3354, 0.7377], ["O", 0.1373, 0.4159, 0.6748], ["N", 0.6591, 0.5724, 0.5291], ["O", 0.7163, 0.8962, 0.7443], ["N", 0.7782, 0.9028, 0.8227], ["Al", 0.5977, 0.9906, 0.6073], ["N", 0.4057, 0.128, 0.8123], ["N", 0.3565, 0.7866, 0.8138], ["N", 0.3318, 0.0478, 0.531], ["Si", 0.4442, 0.6151, 0.9253], ["Al", 0.3413, 0.4305, 0.7634], ["Si", 0.722, 0.8159, 0.8625], ["N", 0.0845, 0.8904, 0.539], ["O", 0.8052, 0.451, 0.8617], ["Si", 0.0703, 0.5309, 0.8506], ["Si", 0.6769, 0.2092, 0.5711], ["N", 0.8376, 0.2673, 0.8099], ["O", 0.3288, 0.3019, 0.5487], ["N", 0.7921, 0.8878, 0.903], ["Si", 0.4846, 0.0512, 0.5202], ["N", 0.9698, 0.5847, 0.8127], ["N", 0.7695, 0.6679, 0.8679], ["Si", 0.204, 0.5248, 0.6511], ["N", 0.574, 0.0929, 0.5591], ["Si", 0.1113, 0.2478, 0.8572], ["O", 0.6325, 0.123, 0.9846], ["Si", 0.0638, 0.1155, 0.9377], ["Si", 0.8187, 0.0195, 0.6373], ["Si", 0.2709, 0.912, 0.923], ["O", 0.4887, 0.2025, 0.7327], ["N", 0.3018, 0.5478, 0.5179], ["N", 0.0134, 0.7848, 0.6026], ["N", 0.5095, 0.4411, 0.75], ["O", 0.2074, 0.9595, 0.5977], ["Si", 0.3391, 0.6918, 0.5087], ["O", 0.4712, 0.9004, 0.6173], ["Si", 0.7105, 0.2473, 0.7835], ["Al", 0.7028, 0.507, 0.9027], ["N", 0.9727, 0.0335, 0.6199], ["Al", 0.9852, 0.3176, 0.7931], ["O", 0.2054, 0.582, 0.8576], ["O", 0.4828, 0.2938, 0.9573], ["O", 0.9838, 0.0017, 0.8554], ["Al", 0.3377, 0.4592, 0.5657], ["N", 0.5574, 0.3809, 0.6678], ["O", 0.0867, 0.7815, 0.8265], ["N", 0.7296, 0.8911, 0.6239], ["Si", 0.8556, 0.911, 0.9502], ["O", 0.0538, 0.0428, 0.4589], ["N", 0.8836, 0.8652, 0.4439], ["N", 0.2053, 0.4928, 0.5993], ["O", 0.0677, 0.1982, 0.979], ["N", 0.7502, 0.113, 0.8676], ["Al", 0.852, 0.3293, 0.7091], ["N", 0.7858, 0.5618, 0.9465], ["O", 0.6237, 0.346, 0.8149], ["O", 0.0207, 0.5932, 0.8977], ["Si", 0.4241, 0.6719, 0.7849], ["Si", 0.2094, 0.8269, 0.7998], ["O", 0.8516, 0.7159, 0.6638], ["N", 0.9481, 0.2426, 0.4891], ["Si", 0.0599, 0.9326, 0.5945], ["Si", 0.2935, 0.0526, 0.8394], ["O", 0.2419, 0.3289, 0.7381], ["Si", 0.4327, 0.8359, 0.8581], ["N", 0.5797, 0.8907, 0.8537], ["Si", 0.5712, 0.869, 0.7378], ["O", 0.0589, 0.1771, 0.8129], ["N", 0.7644, 0.2519, 0.5308], ["Si", 0.2406, 0.9288, 0.5495], ["Al", 0.8857, 0.6654, 0.9188], ["O", 0.0719, 0.6131, 0.5403], ["Si", 0.5907, 0.4812, 0.7917], ["N", 0.3414, 0.9508, 0.8774]]}, "definitions": "The barrier for holes is the channel's valence edge less the insulator's, and that for electrons is the insulator's conduction edge less the channel's. By our own rule, the glass's valence edge passes over one filled level for every 20 anions, which in oxides usually puts it 0.2 to 0.7 eV under the highest, and with nitrogen can put it further. Its conduction edge passes over up to as many empty levels that are spread over fewer than ten atoms.", "notes_on_the_results": {"why_null": "Most of this design's stacks have no gap, so charge can cross their interfaces and pin the line-up. The mean barriers are left null, as are those of each stack with no gap."}, "run_times": ["r²SCAN and HSE06 on the channel's crystal in our DFT code (8 atoms): 120 s on 16 vCPUs (Intel Xeon).", "melt, quench and vibrations of the glass with PET-MAD, 6 runs (126 atoms): 1,090 to 1,171 s each on 4 vCPUs (Intel Xeon).", "r²SCAN relaxation of the glass in our DFT code, 5 runs (126 atoms): 115 to 308 s each on 16 vCPUs (AMD EPYC, Intel Xeon).", "levels of the glass in our DFT code, once with HSE06 and twice with dielectric-dependent PBE0, 5 runs (126 atoms): 149 to 231 s each on 16 vCPUs (AMD EPYC).", "r²SCAN relaxation of the glass in our DFT code, with no result: 765 s on 16 vCPUs (Intel Xeon).", "melt and quench of the insulator on the channel with PET-MAD, 10 runs (252 atoms): 1,099 to 1,524 s each on 16 vCPUs (AMD EPYC).", "r²SCAN relaxation of the stack in our DFT code, 10 runs (252 atoms): 132 to 512 s each on 16 vCPUs (AMD EPYC, Intel Xeon)."]}